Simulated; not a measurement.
{"formula": "Li10Zn4O9", "space_group": "P4_2/nmc", "property": "Bader charges", "method": {"name": "r²SCAN, with Bader's analysis of the density", "program": "our DFT code", "known_error": "In our tests on over 100 crystals, our DFT code's and VASP's mean charges of an element differed by 0.01 e in the median, and by about 0.3 e at most, in perchlorates, where our DFT code's match a calculation with all the electrons."}, "notes": ["Sites are numbered by element in the order of the structure's list, and are given only where an element's atoms differ by 0.05 e or more.", "A Bader charge is not an oxidation state: in a salt it's usually smaller, and in an alloy it also counts how the atoms share the space.", "Our own script averages the atoms' charges, and gives any maximum of the density on a bond between two like atoms of a non-metal or metalloid to those atoms.", "The remaining notes are on the crystal's structure and ground state.", "The gap in r²SCAN is typically 20 to 30% too narrow, by our tests."], "values": {"mean_charges_e": {"Li": 0.88, "Zn": 1.22, "O": -1.52}, "charges_of_unlike_sites_e": {"O1": -1.28, "O2": -1.49, "O3": -1.6}, "mean_basin_volumes_Å3": {"Li": 2.9, "Zn": 11.0, "O": 15.9}}, "structure": {"origin_choice": 2, "cell": {"a": 9.666, "c": 4.624}, "sites": [["Li", "4d", 0.25, 0.25, 0.0794], ["Li", "16h", 0.0627, 0.1059, 0.5389], ["Zn", "8g", 0.25, 0.5883, 0.5184], ["O", "2a", 0.75, 0.25, 0.75], ["O", "8f", 0.5765, 0.4235, 0.25], ["O", "8g", 0.25, 0.0924, 0.3191]], "relaxed_in": "r²SCAN", "starting_structure": "a calculated one from the Materials Project"}, "ground_state": {"method": "r²SCAN", "program": "our DFT code", "energy_above_hull_meV_per_atom": 0, "magnetic_order": "none"}, "run_times": {"this_property": ["Our DFT code, r²SCAN single point with Bader charges (46 atoms, 90 k-points): 10 s on 16 vCPUs (AMD EPYC)."]}}